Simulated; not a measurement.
{"what": "The passage of one Cr atom through monolayer 1T-PtSe₂ with one Pt vacancy.", "series": ["Metals through monolayer 1T-PtSe₂ with one Pt vacancy (the metal changes)", "Cr through openings in monolayer 1T-PtSe₂ (the opening changes)", "Cr through sheets with one metal vacancy (the sheet changes)"], "method": "Plane-wave PAW DFT in our DFT code, with a smooth cutoff about 570 eV, Gaussian smearing of 0.01 eV, a dipole correction and a search for lower electronic states at each minimum and top. Structures, and every value that names no other method, are from r²SCAN+rVV10 on Γ alone, at its own lattice constant. The values of HSE06+rVV10, rev-vdW-DF2, RPBE are single points at those structures, and not their own minima or saddles. HSE06's rVV10 has our DFT code's own fitted damping. RPBE has no dispersion. Each value under energies includes the change that r²SCAN+rVV10 gave on a Γ-centred 3×3 k-mesh. The periodic cell is neutral, with one guest, and the sheet free-standing, with no substrate, metal film or field. Energies are static, with no zero-point or thermal terms, and with collinear spin and no spin–orbit coupling.", "search": "The learned potential PET-MAD-S 1.6 proposed the structures: it dropped the atom on up to ten spots of each face (or of one, where they're alike) and put it at 16 random places in the sheet, all within 2.7 Å of the defect's middle, and relaxed 5 ways through, of which 1 had its minima relaxed in DFT. The minima and tops given here were then relaxed in r²SCAN+rVV10, with every atom free and the cell fixed, the tops by a climbing elastic band. The atom was also dropped into the widest channel, and straight over the potential's best landing, in r²SCAN+rVV10 itself. The path is the lowest over all those hops, which may be joined through copies by symmetry. Hops that looked far lower than the highest weren't climbed. No path was tried on which the atom stays behind in place of one of the sheet's, so a lower route may exist. In the empty opening one Se has moved into the Pt site. If no minimum had that Se back and the guest on that site, one was started so.", "lab_check": "The barriers are unchecked, as we found no measured one for a metal's passage through a known opening. Against related measurements, mostly on supported sheets or bulk crystals, r²SCAN+rVV10 missed two of our marks. Taking a top under the free atom's energy plus 0.3 eV as passable, it gave 4 of 5 reported outcomes (3 of them inferred with DFT's help), but not the only one that was blocked, Au at bilayer silica. For K on graphene it gave a binding 46% (0.46 eV) stronger, and a height just over 7% lower, than those on graphite, against marks of 25% and 7%. It met our marks on 6 bond lengths in graphene's holes (1.2% off on average; 4 are EXAFS fits of N-doped carbon powders) and on adatoms' sites and magnetism (5 of 6 right, but not Co's site).", "known_errors": "The search can miss a lower path or minimum. A second one, with other random starts and twice the effort, moved 5 of 58 random cases' barriers by over 0.1 eV: one down by 0.4 eV (53%), and four up by 8 to 14%. Another learned potential led DFT to a barrier over 0.1 eV lower in 2 of 27 (by 4 to 5%), and to such a deeper minimum in 1 of 28 (by 7% of its binding). Cells about twice as large moved 10 barriers by 0.05 eV on average (1.5% of their mean, but 45% of the smallest), and their binding energies by up to 7%, though the cases that depend most on the k-mesh weren't among them. In 4 cases VASP, on the same structures, differed by up to 0.02 eV in the barrier (at most 8%) and up to 0.13 eV in the binding energy (29% of that one).", "definitions": "A minimum counts if the guest has pulled none of the sheet's atoms from its place and lies within 3.5 Å of the defect's axis, or else only where no other was found. A landing is the lowest such one that an atom dropped from that side relaxed into, which can lie within the sheet, or at which the proposed paths stopped at over 1.8 Å from the middle on that side, if the way from there has the same top. A barrier is the path's top over that landing, so it leaves out the energy to get away again afterwards. The binding energy is the free atom's and the empty sheet's, less that of the deepest minimum that counts, which needn't lie on the path. A height is over the sheet's middle plane, as that lies about the atom. The solid metal is antiferromagnetic bcc Cr. Here the atoms also count as in their places if all are within 1 Å of their sites in the perfect lattice, though moves and changed bonds count from the rebuilt empty opening.", "doubts": ["Some of these results are doubtful; see the notes after them."], "empty_sheet": {"cell": "Se32Pt15", "unstrained_lattice_constant_A": 3.684, "faces_are_alike": false, "widest_straight_channel_radius_to_the_nuclei_A": 1.81, "cell_moment_muB": {"r²SCAN+rVV10": 0.0, "HSE06+rVV10": 0.0, "rev-vdW-DF2": 0.0, "RPBE": 0.0}, "highest_filled_and_lowest_empty_level_from_the_upper_vacuum_eV": {"r²SCAN+rVV10": [-5.44, -4.6], "HSE06+rVV10": [-5.63, -4.49]}, "about": "This is the lowest form that was found from starts near the plain cut. One whose atoms have hopped to other sites could be lower.", "largest_move_as_the_opening_relaxed_A": 2.25, "rebuilt": "Its lowest form that was found, which is used here, has moved one Se from a height of -1.3 to -0.2 Å."}, "free_atom_moment_muB": {"r²SCAN+rVV10": 6.0, "HSE06+rVV10": 6.0, "rev-vdW-DF2": 6.0, "RPBE": 6.0}, "outcome": "From above the atom relaxes as far as it does from below, so no barrier was found on the way in. What holds it back is the depth of its minimum. Another drop stopped further out, at a height of 0.6 Å and 2.9 eV higher in r²SCAN+rVV10, and the hop in from there wasn't climbed. From below, another drop stopped further out, at a height of -1.4 Å and 3.5 eV higher in r²SCAN+rVV10, and the hop in from there wasn't climbed. In r²SCAN+rVV10 the opening holds the atom 5.7 eV more tightly than the perfect sheet does, so getting away costs more than passing.", "energies": {"barrier_from_above_eV": {"r²SCAN+rVV10": 0.0}, "barrier_from_below_eV": {"r²SCAN+rVV10": 0.0}, "binding_energy_eV": {"r²SCAN+rVV10": 7.4, "HSE06+rVV10": 7.14, "rev-vdW-DF2": 6.9, "RPBE": 6.31}, "deepest_minimum_over_the_solid_metal_eV": {"r²SCAN+rVV10": -3.65}, "deepest_minimum_over_an_adatom_on_the_perfect_sheet_eV": {"r²SCAN+rVV10": -5.72, "HSE06+rVV10": -5.62, "rev-vdW-DF2": -5.27, "RPBE": -5.19}}, "agreement": {"binding_energy": "The 4 functionals span 1.09 eV (15% of r²SCAN+rVV10's value), and agree on the sign."}, "landing_from_above": {"height_A": 0.0, "nearest_neighbours_A": {"Se": [2.54, 2.54, 2.55, 2.55, 2.57, 2.57]}, "guest_hirshfeld_moment_muB": 2.97, "guest_bader_charge_e": 1.24, "sheet_bonds_opened": ["Se–Se from 2.60 to 3.50 Å", "Se–Se from 2.61 to 5.07 Å", "Se–Se from 2.68 to 3.72 Å", "Se–Se from 2.68 to 3.73 Å", "Se–Se from 2.60 to 3.46 Å"], "sheet_bonds_made": ["Pt–Se from 3.55 to 2.52 Å", "Pt–Se from 3.55 to 2.51 Å"], "largest_move_of_a_sheet_atom_A": 2.28, "cell_moment_muB": {"r²SCAN+rVV10": 2.0, "HSE06+rVV10": 2.0, "rev-vdW-DF2": 2.0, "RPBE": 2.0}, "highest_filled_and_lowest_empty_level_from_the_upper_vacuum_eV": {"r²SCAN+rVV10": [-5.82, -5.71], "HSE06+rVV10": [-6.03, -5.72]}}, "structures": {"about": "Cartesian positions in Å, from r²SCAN+rVV10, of the guest and of 24 of the sheet's atoms about its way.", "cell": [[14.737, 0.0, 0.0], [-7.368, 12.763, 0.0], [0.0, 0.0, 17.0]], "empty": ["Se 1.89 -1.15 1.36", "Se 0.00 -0.21 -0.15", "Pt -1.84 3.14 -0.05", "Se 0.00 2.02 1.21", "Se -1.96 1.08 -1.46", "Se -1.82 5.26 1.28", "Se -3.68 4.21 -1.35", "Pt 1.82 -3.24 0.06", "Pt 3.67 -0.04 -0.03", "Se 3.62 -2.17 -1.35", "Pt 1.84 3.14 -0.05", "Se 3.67 2.09 1.30", "Se 1.96 1.08 -1.46", "Se 1.82 5.26 1.28", "Se 0.00 4.22 -1.39", "Se 5.51 1.01 -1.34", "Se 3.68 4.21 -1.35", "Pt -3.67 -0.04 -0.03", "Se -1.89 -1.15 1.36", "Se -3.62 -2.17 -1.35", "Se -3.67 2.09 1.30", "Se -5.51 1.01 -1.34", "Pt -1.82 -3.24 0.06", "Se 0.00 -4.28 1.34"], "landing_from_above": ["Cr 0.00 0.00 0.00", "Se 1.86 -1.09 1.40", "Se -0.01 -2.14 -1.36", "Pt -1.82 3.17 -0.03", "Se 0.01 2.14 1.36", "Se -1.86 1.09 -1.41", "Se -1.83 5.30 1.31", "Se -3.68 4.25 -1.34", "Pt 1.82 -3.18 0.03", "Pt 3.64 0.01 0.02", "Se 3.65 -2.11 -1.31", "Pt 1.84 3.20 -0.01", "Se 3.67 2.13 1.33", "Se 1.84 1.10 -1.38", "Se 1.84 5.32 1.32", "Se 0.01 4.27 -1.34", "Se 5.50 1.06 -1.32", "Se 3.69 4.26 -1.33", "Pt -3.64 -0.01 -0.02", "Se -1.85 -1.10 1.38", "Se -3.67 -2.13 -1.33", "Se -3.65 2.11 1.31", "Se -5.51 1.05 -1.33", "Pt -1.84 -3.19 0.01", "Se -0.01 -4.27 1.34"]}, "notes_on_the_results": {"doubts": ["The finer k-mesh moved r²SCAN+rVV10's binding energy from 7.01 to 7.40 eV, so it probably depends on the cell's size too."]}, "run_times": ["relaxation with r²SCAN+rVV10 in our DFT code (3 atoms): 9 s on 8 vCPUs (AMD EPYC).", "starting structures, relaxed by the learned potential PET-MAD-S 1.6 (47 atoms): 36 s on 4 vCPUs (AMD EPYC).", "r²SCAN+rVV10 relaxations in our DFT code, with searches for lower electronic states, 38 runs (47 to 48 atoms): 65 to 2,928 s each on 16 vCPUs (AMD EPYC, Intel Xeon).", "a search for resting places and paths, by the learned potential PET-MAD-S 1.6 (48 atoms): 690 s on 8 vCPUs (AMD EPYC).", "single points in our DFT code, with searches for lower electronic states, by r²SCAN+rVV10, rev-vdW-DF2, RPBE, 4 runs (1 to 48 atoms): 74 to 1,360 s each on 16 vCPUs (AMD EPYC, Intel Xeon).", "HSE06+rVV10 single point in our DFT code, started from r²SCAN+rVV10's, with searches for lower electronic states, 2 runs (48 atoms): 50 to 58 s each on one H100.", "HSE06+rVV10 single point in our DFT code, started from r²SCAN+rVV10's, with searches for lower electronic states, 2 runs (1 to 47 atoms): 19 to 75 s each on one H200.", "r²SCAN+rVV10 relaxation of the solid metal in our DFT code (2 atoms): 27 s on 8 vCPUs (AMD EPYC)."]}